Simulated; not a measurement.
{"formula": "Ta5Co", "space_group": "Cmmm", "property": "Bader charges", "method": {"name": "r²SCAN, with Bader's analysis of the density", "program": "our DFT code", "known_error": "In our tests on over 100 crystals, our DFT code's and VASP's mean charges of an element differed by 0.01 e in the median, and by about 0.3 e at most, in perchlorates, where our DFT code's match a calculation with all the electrons."}, "notes": ["Sites are numbered by element in the order of the structure's list, and are given only where an element's atoms differ by 0.05 e or more.", "A Bader charge is not an oxidation state: in a salt it's usually smaller, and in an alloy it also counts how the atoms share the space.", "Our own script averages the atoms' charges, and gives any maximum of the density on a bond between two like atoms of a non-metal or metalloid to those atoms.", "Electrons between the atoms, as in an electride, count as an atom's unless the density has a maximum there.", "The values leave out spin–orbit coupling.", "The remaining notes are on the crystal's structure and ground state.", "r²SCAN puts the magnetic metals Cr, Fe and Co too low in energy beside many of their compounds, so one that has been made can seem unstable, most of all where that element is among its competing phases.", "r²SCAN can give a metal moments that are too large, or that the real one lacks, and can choose the wrong order."], "caution": "The crystal's structure or ground state is in some doubt; see the notes after the results.", "structure": {"cell": {"a": 4.623, "b": 13.466, "c": 3.249}, "sites": [["Ta", "2a", 0, 0, 0], ["Ta", "4i", 0, 0.3408, 0], ["Ta", "4j", 0, 0.1668, 0.5], ["Co", "2c", 0.5, 0, 0.5]], "relaxed_in": "r²SCAN", "starting_structure": "a calculated one from the Alexandria database"}, "values": {"mean_charges_e": {"Ta": 0.17, "Co": -0.84}, "charges_of_unlike_sites_e": {"Ta1": 0.34, "Ta2": 0.26, "Ta3": -0.01}, "mean_basin_volumes_Å3": {"Ta": 17.1, "Co": 15.5}}, "ground_state": {"method": "r²SCAN", "program": "our DFT code", "energy_above_hull_meV_per_atom": 96, "magnetic_order": "ferromagnetic"}, "notes_on_the_results": {"notes": ["The remaining notes are on the crystal's structure and ground state.", "A non-collinear magnetic order, of which none was calculated, is likely to be lower."]}, "run_times": {"this_property": ["Our DFT code, r²SCAN single point with Bader charges (6 atoms, 864 k-points, spin-polarised): 2.3 min on 4 vCPUs (Intel Xeon)."]}}